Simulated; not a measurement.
{"formula": "La3Pt2", "space_group": "R-3", "property": "relaxed structure and formation energy", "method": {"name": "r²SCAN", "program": "our DFT code", "known_error": "On alloys and other crystals with few anions or none in our tests, it missed measured formation enthalpies by 0.05 eV per atom and volumes by 1.5% on average. Its competing phases and elements may have used one too. Put on one zero, their energies agreed within 0.13 meV per atom in nine of ten, but about one magnetic run in fifty ended in another state."}, "notes": ["A learned potential took the relaxation's first steps, and DFT finished it. No distortion of lower symmetry was looked for, except any that an order of spins or orbitals brings, so the crystal may be unstable against one.", "The values with spin–orbit coupling rest on a further run, with no atom moved. All the others leave it out. In our tests on six compounds, our DFT code and VASP differed by 0.01 eV per atom on average in the coupling's effect on the formation energy.", "The hull is built from a list of measured and predicted phases of these elements, in the same method. Most of those were relaxed by a learned potential and then loosely by DFT, which in a few left the potential's cell as it was.", "In our tests the cohesive energies of 22 transition metals missed by 0.4 eV per atom on average, and a compound carries its elements' errors in proportion.", "The states at the Fermi level are averaged over about 0.1 eV.", "A label such as La1 counts that element's sites, in the structure's order.", "The formation energy is relative to double hcp La and fcc Pt.", "Our list of phases has no other structure of this formula, so none was compared."], "values": {"formation_energy_eV_per_atom": -1.052, "energy_above_hull_meV_per_atom": 11, "cohesive_energy_eV_per_atom": 5.68, "band_gap_eV": 0.0, "states_at_fermi_level_per_eV_per_atom": 0.89, "unenhanced_sommerfeld_coefficient_mJ_per_K2_per_mol_of_atoms": 2.09, "density_g_per_cm3": 9.59, "volume_Å3_per_atom": 27.95, "magnetic_order": "none", "formation_energy_with_spin_orbit_eV_per_atom": -1.032, "band_gap_with_spin_orbit_eV": 0.0, "states_at_fermi_level_with_spin_orbit_per_eV_per_atom": 0.94, "dimensions_of_bonding": 3, "is_polar": false, "nearest_neighbours_Å": {"La–Pt": 2.99}, "neighbours": {"La1": "6 Pt at 3.15 Å and 8 La (2 at 3.47 and 6 at 3.61 Å)", "La2": "6 Pt (3 at 3.01 and 3 at 3.23 Å) and 7 La (1 at 3.47, 3 at 3.69 and 3 at 4.00 Å)", "La3": "5 Pt at 2.99 to 3.38 Å and 8 La at 3.61 to 4.04 Å", "Pt": "8 La at 2.99 to 3.38 Å and 1 Pt at 3.17 Å"}, "lowest_mixture_of_other_formulas": [{"formula": "La4Pt3", "space_group": "R-3c", "share_of_atoms": 0.778, "formation_energy_eV_per_atom": -1.126, "structure_is_from": "Alexandria"}, {"formula": "La7Pt3", "space_group": "P6_3mc", "share_of_atoms": 0.222, "formation_energy_eV_per_atom": -0.844, "structure_is_from": "the Materials Project"}], "energy_above_that_mixture_meV_per_atom": 11}, "structure": {"cell": {"a": 9.126, "c": 17.44}, "sites": [["La", "3a", 0, 0, 0], ["La", "6c", 0, 0, 0.1988], ["La", "18f", 0.0143, 0.2627, 0.5913], ["Pt", "18f", 0.0171, 0.6141, 0.5716]], "relaxed_in": "r²SCAN", "before_relaxation": {"source": "a calculated one from the Materials Project", "space_group": "R-3", "cell": {"a": 9.14, "c": 17.386}, "sites": [["La", "3a", 0, 0, 0], ["La", "6c", 0, 0, 0.1994], ["La", "18f", 0.0155, 0.2628, 0.5912], ["Pt", "18f", 0.0172, 0.6132, 0.5716]]}}, "notes_on_the_results": {"notes": ["The relaxed crystal is itself among the listed phases, one from the Materials Project, and the Materials Project or the COD lists a sample in its space group.", "No lower state came from starting with parallel or opposed spins. The first, coarse run had moments, which died in the relaxation."]}, "run_times": {"relaxation_and_ground_state": ["Our DFT code, r²SCAN single point, 2 runs (15 atoms): 15 s (80 k-points, light settings) and 38 s (3×3×3 k-mesh, spin-polarised) on 4 vCPUs (AMD EPYC).", "Our DFT code, r²SCAN single point, 18 runs (15 atoms): from 10 s to 39 s (both of those: 80 k-points, spin-polarised, light settings) on 16 vCPUs (AMD EPYC), summing to 5.3 min.", "Our DFT code, r²SCAN relaxation (15 atoms, 108 k-points, spin-polarised, 5 steps): 40 s on 16 vCPUs (AMD EPYC).", "Our DFT code, r²SCAN single point with band energies (15 atoms, 5×5×5 k-mesh, bands at 112 k-points): 31 s on 16 vCPUs (AMD EPYC).", "Our DFT code, r²SCAN single point with density of states (15 atoms, 50 k-points, 400-point k-mesh for the density of states): 15 s on 16 vCPUs (AMD EPYC).", "Our DFT code, r²SCAN+SOC single point with density of states (15 atoms, 50 k-points, 400-point k-mesh for the density of states): 72 s on 16 vCPUs (AMD EPYC).", "Together these used 2.2 vCPU-hours."]}}